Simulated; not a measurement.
{"material": "amorphous SiO₂/largely crystalline HfO₂ with an oxide layer of 75% Ag and 25% C", "family": "dipole layers between amorphous silica and largely crystalline hafnia", "design": {"dopant": "C", "codopant": "Ag", "share": 75}, "added_cations_1e14_per_cm2": {"Ag": 5.44, "C": 1.81}, "method": "Learned potentials made this structure. NEP89 quenched the two films, and PET-MAD relaxed them, and then, with every mass set to 25 u, melted the middle of the stack at 5000 K, held it at 3200 K for 4.5 ps, cooled it to 1400 K in 9 ps and then to 100 K, and relaxed it. r²SCAN at 500 eV (PAW, Γ point, dipole correction) then relaxed it for up to 12 steps, towards 0.12 eV/Å. Atoms tagged 0 stayed where the potentials put them, and those tagged 2 moved as one body. The undoped stacks' and crystalline oxides' values were calculated beforehand in the DFT code, with the same PAW files. A threshold shift is the vacuum step of a blank, which is the same stack with a layer of HfO₂, less this stack's. In trials with C alone, no chain of bonds joined the silica to the hafnia in 12 of 16 cells. The shift of such a cell is that of two separate faces with the oxide between them, and not of a bonded gate stack. About half of the carbon was free CO₂.", "check_against_measurements": "This method missed its check: for six elements, differences between mean shifts were 0.32 V off, where 0.25 was allowed and predicting no change gives 0.44. That supports a large change's direction, and not its size. The other quantities are unchecked. No measured shift was compared for Ag. No measured shift was compared for C.", "limits": "There is no silicon channel, gate metal or fixed charge, and the layer was put at the interface by hand. The potentials have no explicit long-range electrostatics. PET-MAD's energies favour large dipoles more than r²SCAN's do, so it probably exaggerates differences between layers. The slab's free faces can set its gap. The melt's height is fixed by an assumed volume for each oxide, which the added thickness mostly repeats.", "note": "This is one small glass. Its step scatters from glass to glass by 0.6 to 1.2 V, depending on the layer, so only the mean of many is a prediction. A state's shares are as the DFT code divides it among the atoms, and another division would give other shares.", "zero_of_the_shifts": "The blank only adds HfO₂ to HfO₂, which should shift nothing, yet its vacuum step lies 0.26 ± 0.05 V from that of the stack with no layer, for an unknown cause. So the zero of these shifts is unsure by about that much, and those from the blank were mostly more negative than the measured ones.", "threshold_shift_of_all_cells_V": {"mean": -0.906, "standard_error": 0.093, "cells": 125, "mean_from_the_stack_with_no_layer": -0.631}, "r2SCAN": {"vacuum_step_hafnia_less_silica_eV": -0.314, "slab_gap_eV": 2.228, "highest_filled_state_shares": {"O": 0.51, "Si": 0.02, "Hf": 0.01, "Ag": 0.45, "C": 0.01}, "lowest_empty_state_shares": {"O": 0.33, "Si": 0.03, "Hf": 0.02, "Ag": 0.62, "C": 0.0}, "threshold_shift_V": -0.789, "largest_force_left_eV_per_angstrom": 0.063, "dopants": {"Ag": {"effective_coordination_number": 2.61, "oxygen_bond_angstrom": 2.253, "share_of_its_oxygens_on_Si": 0.46, "share_of_its_oxygens_on_Hf": 0.62}, "C": {"effective_coordination_number": 2.83, "oxygen_bond_angstrom": 1.283, "share_of_its_oxygens_on_Si": 0.5, "share_of_its_oxygens_on_Hf": 0.33}}, "Si_O_Si_bridges": 43, "oxygens_on_one_Si": 10, "O_O_bonds": 0}, "structure_from_the_learned_potentials": {"cell_angstrom": [10.5, 10.5, 29.0], "elements": "O Si O Si O O Si Si O Si O Si O O O O Si O O O O Si Si O O O Si O O O O O Si O O O O Si O O O O Si O O Si Si Si O O O Si O O Si O O O O O O Si Si O O O O O Si Si Si Si O O O O O Hf O Hf O Hf O O O O Hf O O O Hf O O O Hf Hf O O O O O Hf O O O Hf O O O O O Hf Hf Hf Hf Hf Hf O O Hf O O O O Hf Hf O Hf O O Hf O Hf O O O O Hf Hf Hf O O O O O O Ag O O Ag C O Ag O C Ag O Ag Ag", "tags": "110001111000001110101000011001101010100010010100000011001001111111111100121211121111221212211211111221221222122112122122212212122222111122121211111111111111111", "positions_angstrom": [[5.116, 9.001, 16.208], [6.882, 2.258, 11.215], [5.775, 4.204, 5.542], [0.482, 7.724, 6.186], [7.397, 4.171, 7.552], [2.718, 3.842, 10.039], [5.72, 10.212, 11.019], [3.665, 8.204, 16.288], [6.804, 3.535, 12.202], [7.151, 4.893, 6.106], [1.87, 5.605, 8.421], [2.647, 4.184, 8.432], [4.549, 8.046, 6.444], [10.038, 4.964, 7.417], [6.962, 2.628, 9.643], [6.879, 5.31, 10.388], [6.254, 6.664, 9.825], [0.224, 9.252, 5.641], [7.532, 7.705, 9.771], [6.677, 8.81, 7.556], [5.613, 1.283, 11.449], [1.114, 0.074, 6.094], [10.056, 5.0, 5.786], [2.691, 8.866, 8.347], [0.391, 0.531, 7.462], [1.029, 5.074, 11.83], [2.496, 4.368, 11.589], [0.072, 7.45, 7.761], [1.223, 1.496, 5.313], [10.084, 5.943, 9.883], [0.329, 1.542, 12.237], [8.544, 4.627, 5.282], [2.888, 9.11, 9.915], [0.797, 4.043, 5.306], [2.466, 3.065, 12.574], [3.434, 2.932, 5.597], [6.735, 10.199, 9.735], [5.918, 7.465, 7.075], [4.088, 4.281, 7.696], [10.306, 6.548, 5.304], [4.044, 7.84, 13.068], [8.363, 1.619, 7.647], [0.286, 5.98, 8.442], [9.763, 3.479, 10.76], [2.669, 10.062, 6.147], [7.166, 5.095, 11.976], [9.507, 0.617, 8.27], [7.537, 9.067, 8.902], [5.611, 6.534, 8.367], [2.092, 7.518, 6.134], [8.942, 9.605, 8.374], [4.738, 3.371, 6.5], [8.26, 1.487, 11.662], [9.948, 1.112, 9.74], [7.131, 2.637, 8.037], [1.788, 3.089, 7.559], [8.773, 5.428, 12.176], [5.706, 2.26, 7.27], [6.842, 6.506, 6.138], [6.142, 6.043, 12.805], [4.223, 9.782, 10.445], [9.733, 1.903, 11.11], [4.655, 6.642, 12.278], [5.029, 7.152, 10.743], [3.681, 5.337, 12.054], [1.514, 9.895, 10.553], [6.405, 9.364, 12.182], [2.015, 1.011, 14.235], [1.353, 2.176, 13.335], [10.032, 5.011, 11.209], [1.808, 2.898, 5.922], [3.081, 8.616, 6.781], [9.024, 7.889, 19.923], [2.026, 8.937, 23.714], [1.515, 3.779, 16.051], [5.526, 8.935, 23.71], [5.524, 7.875, 19.701], [0.272, 6.751, 19.578], [7.384, 8.155, 18.008], [3.777, 2.537, 23.277], [0.302, 5.449, 18.025], [3.812, 1.496, 19.564], [7.316, 0.123, 18.06], [2.107, 2.648, 19.775], [3.779, 4.007, 21.886], [7.278, 4.006, 21.895], [5.555, 4.108, 18.415], [2.035, 6.494, 23.659], [2.032, 7.881, 19.79], [0.276, 4.01, 21.898], [7.276, 2.533, 23.281], [0.158, 8.484, 11.756], [5.566, 0.124, 20.002], [9.026, 6.493, 23.666], [3.771, 6.704, 19.587], [0.277, 1.55, 19.599], [0.314, 3.084, 14.296], [3.823, 5.306, 18.136], [2.01, 5.346, 20.001], [2.03, 3.686, 23.706], [7.28, 1.28, 21.695], [5.635, 9.354, 18.277], [3.784, 6.535, 21.7], [0.268, 1.284, 21.7], [5.52, 2.668, 19.826], [5.529, 5.124, 22.183], [0.274, 9.255, 21.901], [7.279, 6.533, 21.704], [2.119, 7.85, 10.774], [3.775, 9.255, 21.894], [9.024, 3.684, 23.714], [9.028, 4.073, 18.257], [2.044, 4.061, 18.297], [3.778, 7.786, 23.287], [1.959, 9.352, 18.36], [0.276, 7.788, 23.294], [9.026, 5.125, 22.19], [1.971, 0.135, 20.005], [5.527, 1.241, 23.646], [7.276, 7.785, 23.291], [3.775, 1.28, 21.695], [9.045, 0.131, 20.046], [7.278, 9.252, 21.896], [5.528, 6.491, 23.66], [9.005, 9.319, 18.498], [0.275, 2.537, 23.284], [3.844, 2.842, 17.859], [5.527, 10.369, 22.177], [0.278, 6.536, 21.709], [9.024, 8.936, 23.718], [2.025, 10.372, 22.183], [5.524, 3.683, 23.707], [7.29, 6.741, 19.538], [3.808, 0.088, 18.137], [0.199, 8.201, 18.043], [9.048, 5.345, 19.953], [2.024, 1.245, 23.651], [9.024, 10.373, 22.184], [7.272, 1.531, 19.531], [2.029, 5.126, 22.184], [3.722, 8.05, 17.979], [9.022, 1.242, 23.657], [8.99, 2.653, 19.778], [5.549, 5.362, 20.046], [7.252, 2.915, 17.955], [2.372, 9.239, 16.279], [5.828, 9.172, 14.215], [7.235, 5.374, 18.048], [0.287, 2.932, 18.147], [0.746, 0.656, 16.003], [1.147, 8.727, 11.1], [3.379, 6.846, 15.567], [2.946, 9.548, 13.685], [0.197, 0.19, 18.023], [0.353, 3.625, 15.535], [3.432, 1.359, 16.104], [9.742, 3.927, 16.03], [1.485, 6.377, 16.382], [8.562, 9.122, 12.016]]}, "structure_after_r2SCAN": {"cell_angstrom": [10.5, 10.5, 29.0], "elements": "O Si O Si O O Si Si O Si O Si O O O O Si O O O O Si Si O O O Si O O O O O Si O O O O Si O O O O Si O O Si Si Si O O O Si O O Si O O O O O O Si Si O O O O O Si Si Si Si O O O O O Hf O Hf O Hf O O O O Hf O O O Hf O O O Hf Hf O O O O O Hf O O O Hf O O O O O Hf Hf Hf Hf Hf Hf O O Hf O O O O Hf Hf O Hf O O Hf O Hf O O O O Hf Hf Hf O O O O O O Ag O O Ag C O Ag O C Ag O Ag Ag", "tags": "110001111000001110101000011001101010100010010100000011001001111111111100121211121111221212211211111221221222122112122122212212122222111122121211111111111111111", "positions_angstrom": [[5.69, 7.994, 16.128], [6.903, 2.216, 11.206], [5.775, 4.204, 5.542], [0.482, 7.724, 6.186], [7.397, 4.171, 7.552], [2.74, 3.793, 10.006], [5.727, 10.188, 11.035], [4.253, 7.148, 16.163], [6.868, 3.496, 12.183], [7.151, 4.893, 6.106], [1.87, 5.605, 8.421], [2.647, 4.184, 8.432], [4.549, 8.046, 6.444], [10.038, 4.964, 7.417], [6.96, 2.613, 9.637], [6.95, 5.296, 10.375], [6.26, 6.633, 9.837], [0.224, 9.252, 5.641], [7.516, 7.706, 9.772], [6.677, 8.81, 7.556], [5.62, 1.259, 11.45], [1.114, 0.074, 6.094], [10.056, 5.0, 5.786], [2.691, 8.866, 8.347], [0.391, 0.531, 7.462], [1.098, 4.955, 11.845], [2.55, 4.219, 11.587], [0.072, 7.45, 7.761], [1.223, 1.496, 5.313], [10.131, 5.898, 9.903], [0.364, 1.384, 12.149], [8.544, 4.627, 5.282], [2.9, 9.069, 9.922], [0.797, 4.043, 5.306], [2.546, 2.834, 12.44], [3.434, 2.932, 5.597], [6.734, 10.19, 9.741], [5.918, 7.465, 7.075], [4.088, 4.281, 7.696], [10.306, 6.548, 5.304], [4.089, 7.623, 13.187], [8.363, 1.619, 7.647], [0.286, 5.98, 8.442], [9.788, 3.425, 10.771], [2.669, 10.062, 6.147], [7.245, 5.048, 11.962], [9.507, 0.617, 8.27], [7.537, 9.067, 8.902], [5.611, 6.534, 8.367], [2.092, 7.518, 6.134], [8.942, 9.605, 8.374], [4.738, 3.371, 6.5], [8.272, 1.426, 11.634], [9.966, 1.094, 9.717], [7.131, 2.637, 8.037], [1.788, 3.089, 7.559], [8.845, 5.384, 12.183], [5.706, 2.26, 7.27], [6.842, 6.506, 6.138], [6.22, 5.968, 12.812], [4.239, 9.724, 10.46], [9.75, 1.846, 11.102], [4.697, 6.471, 12.325], [5.032, 7.044, 10.791], [3.756, 5.159, 12.064], [1.514, 9.83, 10.554], [6.408, 9.335, 12.192], [2.1, 0.654, 14.029], [1.49, 1.88, 13.213], [10.103, 4.945, 11.223], [1.808, 2.898, 5.922], [3.081, 8.616, 6.781], [9.604, 6.702, 19.854], [2.611, 7.715, 23.662], [1.871, 2.825, 16.027], [6.112, 7.713, 23.658], [6.083, 6.68, 19.648], [0.869, 5.582, 19.541], [7.951, 6.961, 17.965], [4.362, 1.316, 23.224], [0.937, 4.289, 18.021], [4.368, 0.313, 19.532], [7.9, -1.063, 18.004], [2.664, 1.46, 19.734], [4.364, 2.785, 21.834], [7.864, 2.784, 21.842], [6.116, 2.899, 18.373], [2.62, 5.272, 23.607], [2.643, 6.697, 19.702], [0.861, 2.788, 21.846], [7.861, 1.311, 23.229], [0.174, 8.395, 11.748], [6.167, -1.082, 19.954], [9.611, 5.271, 23.614], [4.351, 5.514, 19.51], [0.85, 0.344, 19.55], [0.566, 2.813, 14.23], [4.378, 4.116, 18.061], [2.608, 4.152, 19.966], [2.615, 2.464, 23.654], [7.866, 0.059, 21.643], [6.217, 8.167, 18.241], [4.37, 5.313, 21.648], [0.854, 0.062, 21.648], [6.08, 1.466, 19.782], [6.114, 3.902, 22.13], [0.859, 8.034, 21.849], [7.865, 5.312, 21.652], [2.155, 7.794, 10.78], [4.36, 8.033, 21.842], [9.61, 2.462, 23.662], [9.57, 2.89, 18.278], [2.588, 2.889, 18.273], [4.363, 6.564, 23.235], [2.536, 8.185, 18.282], [0.861, 6.567, 23.242], [9.612, 3.903, 22.138], [2.54, -1.065, 19.95], [6.113, 0.019, 23.594], [7.862, 6.564, 23.238], [4.361, 0.058, 21.643], [9.643, -1.083, 19.978], [7.864, 8.031, 21.844], [6.113, 5.269, 23.608], [9.589, 8.12, 18.426], [0.86, 1.315, 23.232], [4.388, 1.635, 17.805], [6.113, 9.147, 22.125], [0.864, 5.314, 21.657], [9.61, 7.714, 23.666], [2.61, 9.15, 22.131], [6.109, 2.461, 23.655], [7.862, 5.553, 19.496], [4.392, -1.112, 18.14], [0.79, 7.018, 17.984], [9.63, 4.167, 19.927], [2.61, 0.023, 23.599], [9.61, 9.151, 22.132], [7.847, 0.323, 19.492], [2.615, 3.904, 22.132], [4.327, 6.86, 17.841], [9.608, 0.02, 23.605], [9.565, 1.442, 19.765], [6.112, 4.16, 19.989], [7.821, 1.717, 17.943], [2.974, 8.204, 16.209], [6.028, 8.843, 14.23], [7.803, 4.179, 18.031], [0.84, 1.733, 18.089], [1.381, -0.018, 16.019], [1.163, 8.656, 11.1], [4.019, 5.824, 15.355], [3.118, 9.376, 13.625], [0.82, -0.978, 17.928], [0.684, 2.871, 15.559], [4.254, -0.004, 16.04], [10.089, 2.974, 16.166], [2.148, 5.301, 16.283], [8.568, 9.02, 12.027]]}, "run_times": ["melt and quench of 2 cells with the learned potential PET-MAD, 64 runs (159 atoms): 2,135 to 7,452 s each on 4 vCPUs (AMD EPYC, Intel Xeon).", "r²SCAN relaxation, 126 runs (159 atoms): 114 to 886 s each on 16 vCPUs (AMD EPYC, Intel Xeon).", "HSE06 single point, 4 runs (159 atoms): 567 to 666 s each on 16 vCPUs (AMD EPYC, Intel Xeon)."]}